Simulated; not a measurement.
{"formula": "Cs3Mo2I9", "space_group": "P6_3/mmc", "property": "Bader charges", "method": {"name": "r²SCAN+U+rVV10 (U = 2.7 eV on Mo), with Bader's analysis of the density", "program": "our DFT code", "known_error": "In our tests on over 100 crystals, our DFT code's and VASP's mean charges of an element differed by 0.01 e in the median, and by about 0.3 e at most, in perchlorates, where our DFT code's match a calculation with all the electrons."}, "notes": ["A Bader charge is not an oxidation state: in a salt it's usually smaller, and in an alloy it also counts how the atoms share the space.", "Our own script averages the atoms' charges, and gives any maximum of the density on a bond between two like atoms of a non-metal or metalloid to those atoms.", "The values leave out spin–orbit coupling.", "The remaining notes are on the crystal's structure and ground state.", "r²SCAN+U+rVV10 can choose the wrong magnetic order, or give one to a crystal that really has none."], "caution": "The crystal's structure or ground state is in some doubt; see the notes after the results.", "structure": {"cell": {"a": 8.124, "c": 20.361}, "sites": [["Cs", "2b", 0, 0, 0.25], ["Cs", "4f", "1/3", "2/3", 0.0709], ["Mo", "4f", "1/3", "2/3", 0.663], ["I", "6h", 0.5035, 0.007, 0.25], ["I", "12k", 0.169, 0.338, 0.5872]], "relaxed_in": "r²SCAN+U+rVV10 (U = 2.7 eV on Mo)", "starting_structure": "a measured one from the Crystallography Open Database"}, "values": {"mean_charges_e": {"Cs": 0.84, "Mo": 1.23, "I": -0.55}, "mean_basin_volumes_Å3": {"Cs": 40.2, "Mo": 16.8, "I": 47.5}}, "ground_state": {"method": "r²SCAN+U+rVV10", "program": "our DFT code", "energy_above_hull_meV_per_atom": 0, "magnetic_order": "antiferromagnetic"}, "notes_on_the_results": {"notes": ["The remaining notes are on the crystal's structure and ground state.", "A U works against bonds between atoms of Mo or W, and favours moments in their place. In this crystal, atoms of Mo or W have moments, and their polyhedra share edges or faces. Not all such neighbours really bond. But if these do, their moments, their couplings and the gap may be false, and a form with shorter bonds may be more stable.", "The ground state's band edges weren't searched for again with spin–orbit coupling, so its gap with that may be too wide.", "The gap in r²SCAN+U+rVV10 may be too narrow, but a U on Mo or W can also open a gap in a crystal that is really a metal."]}, "run_times": {"this_property": ["Our DFT code, r²SCAN+U+rVV10 single point with Bader charges (56 atoms, 24 k-points, spin-polarised): 5.9 min on 32 vCPUs (AMD EPYC)."]}}